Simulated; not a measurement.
{"formula": "SrEuI4", "space_group": "P2/m", "property": "magnetic ordering temperature, exchange couplings and magnons", "method": {"name": "r²SCAN+U (U = 5.4 eV on Eu) linear response, with a classical Monte Carlo", "program": "The DFT code and UppASD 6.0.2", "known_error": "It gave 0.5 to 2.9 times the measured one, and came within a quarter for none."}, "notes": ["These values belong to the calculated collinear order, which may well not be the real one, and another order would have others.", "The spins are turned slightly, with all the electrons free to relax, and the energy is mapped on E = −Σ J e·e over pairs of unit vectors, so a positive J favours parallel spins.", "The model leaves out anisotropy, which can hold a collinear order against a small gain.", "The Curie–Weiss temperature is much rougher than an ordering temperature, and can have the wrong sign where couplings compete.", "A coupling's neighbours are the number of such pairs that an atom of its first site has, on average.", "With the same couplings, quantum spins S would have mean-field and Curie–Weiss temperatures (S + 1)/S times as large as these classical ones.", "The model leaves out the spins' dipolar energy, which matters where they order at a few kelvin.", "With a U the couplings and magnons may still be too strong. Classical spins order too low, which can hide that in the temperature.", "The values leave out spin–orbit coupling.", "The remaining notes are on the crystal's structure and ground state.", "r²SCAN can make the volume of a compound of divalent Eu 5% too small.", "r²SCAN puts europium's filled 4f states too high, so the real gap may be much wider than r²SCAN's.", "With spin–orbit coupling a gap in r²SCAN+rVV10 is usually too narrow, so it needn't be nearer the real one than the gap without.", "r²SCAN+rVV10 can choose the wrong magnetic order, or give one to a crystal that really has none."], "caution": "Some of these results are doubtful; see the notes after them.", "structure": {"cell": {"a": 7.477, "b": 4.708, "c": 8.162, "beta": 111.32}, "sites": [["Sr", "1a", 0, 0, 0], ["Eu", "1f", 0, 0.5, 0.5], ["I", "2m", 0.2582, 0, 0.7497], ["I", "2n", 0.2592, 0.5, 0.2561]], "relaxed_in": "r²SCAN+rVV10", "starting_structure": "a calculated one from the Alexandria database"}, "values": {"curie_temperature_K": null, "mean_field_temperature_K": null, "curie_weiss_temperature_K": 0.93, "model_keeps_the_order": false, "magnon_bandwidth_meV": null, "mean_spins_with_what_they_induce_μB": {"Eu": 7.0}, "chief_couplings": [{"pair": "Eu–Eu", "distance_Å": 4.71, "neighbours": 2, "J_meV": 0.16}]}, "ground_state": {"method": "r²SCAN+rVV10", "program": "dft", "energy_above_hull_meV_per_atom": 14, "magnetic_order": "ferromagnetic", "kind_of_order_is_decided_in_this_method": false}, "notes_on_the_results": {"notes": ["Europium's couplings are weak, so they can be sensitive to the PAW data, to the U, and to the orbitals on which that acts, which here are orthogonalised pseudo-atomic ones.", "In this calculation it is an insulator.", "All of one atom's couplings add up to: Eu +0.24 meV. The model fades them out between 7 and 14 Å, and each sum is of the faded ones, though the chief couplings are given whole. Couplings that aren't listed change these sums markedly.", "Cooled in UppASD, the model ends in a spiral with a period of about 12 Å, 0.05 meV per spin below this order. That gain is 27.9% of the cooled state's energy. In that state the Eu–Eu pairs at 8.84 Å that are parallel in this order have a mean cosine of −0.57, and the Eu–Eu pairs at 9.42 Å that are parallel in this order have a mean cosine of 0.00.", "In a classical Monte Carlo (UppASD) the cooled state orders at 0.42 K, against 1.3 K in mean field. Since that state isn't the collinear order that was calculated, neither of its temperatures is given as a value. Couplings from small turns may not hold so far from the calculated order, so they suggest only that turning some spins would lower it.", "The response is on a k-mesh of 72 points, with a smearing of 0.05 eV.", "The remaining notes are on the crystal's structure and ground state.", "The magnetic order is undecided, since the lowest states are too close to rank with confidence.", "The gap depends on the order: in r²SCAN+rVV10 and on the same k-points, another state, with opposed spins and no net moment, has a gap that is 0.10 eV wider."]}, "run_times": {"this_property": ["r²SCAN+U single point (6 atoms, 54 k-points, spin-polarised, light settings): 8 s on 4 vCPUs (AMD EPYC).", "r²SCAN+U single point with exchange couplings (6 atoms, 72 k-points, spin-polarised): 4.5 min on 4 vCPUs (Intel Xeon).", "UppASD, classical Heisenberg Monte Carlo temperature scan with the model's ground state (1 spin and 20 couplings per cell, supercells of some thousands of spins): 2.1 min on 2 vCPUs (AMD EPYC).", "Together these used 23 vCPU-minutes."]}}